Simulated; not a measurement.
{"formula": "ReIn2H5", "space_group": "I4mm", "property": "band gap", "method": {"name": "HSE06, without phonons or spin–orbit coupling, but for the values that name the coupling", "program": "dft", "known_error": "In our tests on 150 semiconductors to which it gave 1 to 4 eV, HSE06 missed the measured gap by 0.3 eV on average, and was up to about 1 eV too narrow in ionic ones."}, "notes": ["HSE06's band edges were sought on its k-mesh, at points where the ground state's bands lie at or near their edges, and where its own levels pointed to a narrower gap. So a place that symmetry doesn't fix is usually taken from those bands, and is only rough.", "The change that spin–orbit coupling makes to the gap is from HSE06 made self-consistent with it.", "Coordinates of k are in the reciprocal axes of the conventional cell."], "values": {"band_gap_eV": 1.67, "gap_type": "indirect", "valence_top_at": "near k = (0.42, 0, 0.02)", "conduction_bottom_at": "Γ", "least_direct_gap_eV": 2.1, "least_direct_gap_at": "Γ", "band_gap_with_spin_orbit_eV": 1.68, "least_direct_gap_with_spin_orbit_eV": 2.01}, "structure": {"cell": {"a": 5.148, "c": 8.077}, "sites": [["Re", "2a", 0, 0, 0], ["In", "4b", 0, 0.5, 0.0861], ["H", "2a", 0, 0, 0.2066], ["H", "8c", 0.1899, 0.1899, 0.879]], "relaxed_in": "r²SCAN+rVV10", "starting_structure": "a calculated one from the Alexandria database"}, "ground_state": {"method": "r²SCAN+rVV10", "program": "dft", "energy_above_hull_meV_per_atom": 45, "band_gap_eV": 1.28, "band_gap_with_spin_orbit_eV": 1.28, "magnetic_order": "none"}, "run_times": {"this_property": ["HSE06 single point with band energies, 2 runs (8 atoms, bands at 1 k-point): 9 s (128 k-points) and 9 s (32 k-points) on 16 vCPUs (Intel Xeon).", "HSE06+SOC single point with band energies (8 atoms, 32 k-points, bands at 1 k-point): 25 s on 16 vCPUs (Intel Xeon).", "Together these used 11 vCPU-minutes."]}}